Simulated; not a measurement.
{"material": "amorphous Hf₀.₈Mg₀.₂O₁.₈ on GaN", "family": "amorphous insulators on GaN and silicon carbide", "design": {"channel": "GaN", "host": "Hf", "guest": "Mg", "share": 0.2, "nitrogen": 0}, "what": "one periodic stack of amorphous Hf₀.₈Mg₀.₂O₁.₈ and GaN(0001), with two interfaces", "formula": "Ga120Hf32Mg8H18N120O81", "method": "Quenched from the melt with the learned potential PET-MAD, and partly relaxed in r²SCAN with the channel's inner planes held. The barriers use this stack's line-up, HSE06 edges for the channel, and dielectric-dependent PBE0 edges for the vibrating glass. The channel is two mirrored halves, whose backs are capped with hydrogen and face each other across a gap.", "check_against_measurements": {"summary": "Barriers for holes were compared with 18 photoemission values from three groups, mostly of simple oxides on GaN. A change of insulator within one group's values was 0.63 eV off, against 1.03 eV for predicting no change, but among the metal oxides alone it was hardly better than predicting no change. Barriers for electrons failed the same check (1.6 eV off, no better than no change), and oxynitrides, the interface's own dipole and the other properties are unchecked.", "properties": {"barrier for holes": {"bar": "missed, with an error in a change of 0.63 eV, where 0.5 was allowed and predicting no change gives 1.03", "least_change_taken_as_resolved": "0.65 eV"}}, "failed": {"barrier for electrons": "an error in a change of 1.63 eV, against a bar of 0.50 and 1.60 for predicting no change"}}, "caveats": ["The hybrid's gaps of these glasses can miss those of real films by about 2 eV either way. Silica's is 9.9 eV against a measured 8.9 (Afanas'ev and Stesmans, 2000), and MgO's barriers on GaN are 2.3 eV for holes and 0.1 for electrons, against a measured 1.2 and 2.8 (Supardan and colleagues, 2019)."], "caution": "Some of these results are doubtful; see the notes after them.", "against_photoemission": "This very pair wasn't compared. In the check's HfO₂ on GaN, the barrier for holes is 0.31 eV above the median of 2 series of measurements (whose values span 1.3 eV). This design may miss by another amount.", "quench_ps": 13.8, "barriers_ev": {"electrons": 1.982, "holes": 1.052}, "r2scan_gap_at_one_k_point_ev": 2.384, "largest_force_left_ev_angstrom": 0.118, "structure_from_learned_potential": {"lattice_angstrom": [[9.567, 5.524, 0.0], [-9.567, 5.524, 0.0], [0.0, 0.0, 44.785]], "sites_fractional": [["Ga", 0.0011, 0.5005, 0.6249], ["Ga", 0.1647, 0.833, 0.6287], ["Ga", 0.9999, 0.9985, 0.6275], ["Ga", 0.1682, 0.3396, 0.6256], ["Ga", 0.3401, 0.6739, 0.6271], ["Ga", 0.3341, 0.1736, 0.6264], ["Ga", 0.5003, 0.5045, 0.6272], ["Ga", 0.6679, 0.8365, 0.6243], ["Ga", 0.5019, 0.0043, 0.626], ["Ga", 0.6699, 0.3415, 0.6266], ["Ga", 0.8377, 0.6689, 0.6256], ["Ga", 0.8376, 0.168, 0.6268], ["N", 0.1698, 0.6699, 0.6132], ["N", 0.3305, 0.0022, 0.6133], ["N", 0.1649, 0.1689, 0.6132], ["N", 0.3362, 0.5057, 0.6121], ["N", 0.5029, 0.8401, 0.611], ["N", 0.5013, 0.3386, 0.612], ["N", 0.6685, 0.6676, 0.6124], ["N", 0.8371, 0.0028, 0.6118], ["N", 0.6714, 0.1724, 0.6133], ["N", 0.8358, 0.5015, 0.6111], ["N", 0.0033, 0.8356, 0.6122], ["N", 0.0005, 0.3342, 0.6115], ["Ga", 0.1676, 0.6678, 0.5691], ["Ga", 0.3323, 0.9998, 0.5691], ["Ga", 0.1662, 0.1666, 0.5689], ["Ga", 0.3342, 0.5011, 0.5686], ["Ga", 0.5001, 0.8341, 0.568], ["Ga", 0.5002, 0.3342, 0.5686], ["Ga", 0.6667, 0.6661, 0.5686], ["Ga", 0.8343, 0.0007, 0.5684], ["Ga", 0.6676, 0.1676, 0.569], ["Ga", 0.8333, 0.4998, 0.568], ["Ga", 0.001, 0.8338, 0.5687], ["Ga", 0.9999, 0.3331, 0.5682], ["N", 0.0, 0.5, 0.5542], ["N", 0.1667, 0.8333, 0.5542], ["N", 0.0, 0.0, 0.5542], ["N", 0.1667, 0.3333, 0.5542], ["N", 0.3333, 0.6667, 0.5542], ["N", 0.3333, 0.1667, 0.5542], ["N", 0.5, 0.5, 0.5542], ["N", 0.6667, 0.8333, 0.5542], ["N", 0.5, 0.0, 0.5542], ["N", 0.6667, 0.3333, 0.5542], ["N", 0.8333, 0.6667, 0.5542], ["N", 0.8333, 0.1667, 0.5542], ["Ga", 0.0, 0.5, 0.5105], ["Ga", 0.1667, 0.8333, 0.5105], ["Ga", 0.0, 0.0, 0.5105], ["Ga", 0.1667, 0.3333, 0.5105], ["Ga", 0.3333, 0.6667, 0.5105], ["Ga", 0.3333, 0.1667, 0.5105], ["Ga", 0.5, 0.5, 0.5105], ["Ga", 0.6667, 0.8333, 0.5105], ["Ga", 0.5, 0.0, 0.5105], ["Ga", 0.6667, 0.3333, 0.5105], ["Ga", 0.8333, 0.6667, 0.5105], ["Ga", 0.8333, 0.1667, 0.5105], ["N", 0.1667, 0.6667, 0.4962], ["N", 0.3333, 1.0, 0.4962], ["N", 0.1667, 0.1667, 0.4962], ["N", 0.3333, 0.5, 0.4962], ["N", 0.5, 0.8333, 0.4962], ["N", 0.5, 0.3333, 0.4962], ["N", 0.6667, 0.6667, 0.4962], ["N", 0.8333, 1.0, 0.4962], ["N", 0.6667, 0.1667, 0.4962], ["N", 0.8333, 0.5, 0.4962], ["N", 0.0, 0.8333, 0.4962], ["N", 1.0, 0.3333, 0.4962], ["Ga", 0.1667, 0.6667, 0.4525], ["Ga", 0.3333, 1.0, 0.4525], ["Ga", 0.1667, 0.1667, 0.4525], ["Ga", 0.3333, 0.5, 0.4525], ["Ga", 0.5, 0.8333, 0.4525], ["Ga", 0.5, 0.3333, 0.4525], ["Ga", 0.6667, 0.6667, 0.4525], ["Ga", 0.8333, 1.0, 0.4525], ["Ga", 0.6667, 0.1667, 0.4525], ["Ga", 0.8333, 0.5, 0.4525], ["Ga", 0.0, 0.8333, 0.4525], ["Ga", 1.0, 0.3333, 0.4525], ["N", 0.0, 0.5, 0.4382], ["N", 0.1667, 0.8333, 0.4382], ["N", 0.0, 0.0, 0.4382], ["N", 0.1667, 0.3333, 0.4382], ["N", 0.3333, 0.6667, 0.4382], ["N", 0.3333, 0.1667, 0.4382], ["N", 0.5, 0.5, 0.4382], ["N", 0.6667, 0.8333, 0.4382], ["N", 0.5, 0.0, 0.4382], ["N", 0.6667, 0.3333, 0.4382], ["N", 0.8333, 0.6667, 0.4382], ["N", 0.8333, 0.1667, 0.4382], ["Ga", 0.0, 0.5, 0.3945], ["Ga", 0.1667, 0.8333, 0.3945], ["Ga", 0.0, 0.0, 0.3945], ["Ga", 0.1667, 0.3333, 0.3945], ["Ga", 0.3333, 0.6667, 0.3945], ["Ga", 0.3333, 0.1667, 0.3945], ["Ga", 0.5, 0.5, 0.3945], ["Ga", 0.6667, 0.8333, 0.3945], ["Ga", 0.5, 0.0, 0.3945], ["Ga", 0.6667, 0.3333, 0.3945], ["Ga", 0.8333, 0.6667, 0.3945], ["Ga", 0.8333, 0.1667, 0.3945], ["N", 0.1667, 0.6667, 0.3802], ["N", 0.3333, 1.0, 0.3802], ["N", 0.1667, 0.1667, 0.3802], ["N", 0.3333, 0.5, 0.3802], ["N", 0.5, 0.8333, 0.3802], ["N", 0.5, 0.3333, 0.3802], ["N", 0.6667, 0.6667, 0.3802], ["N", 0.8333, 1.0, 0.3802], ["N", 0.6667, 0.1667, 0.3802], ["N", 0.8333, 0.5, 0.3802], ["N", 0.0, 0.8333, 0.3802], ["N", 1.0, 0.3333, 0.3802], ["H", 0.3333, 1.0, 0.3575], ["H", 0.1667, 0.1667, 0.3575], ["H", 0.3333, 0.5, 0.3575], ["H", 0.5, 0.8333, 0.3575], ["H", 0.6667, 0.6667, 0.3575], ["H", 0.6667, 0.1667, 0.3575], ["H", 0.8333, 0.5, 0.3575], ["H", 0.0, 0.8333, 0.3575], ["H", 1.0, 0.3333, 0.3575], ["Ga", 0.001, 0.4991, 0.0034], ["Ga", 0.1655, 0.828, 0.0002], ["Ga", 0.9994, 0.9935, 0.0003], ["Ga", 0.1693, 0.3287, 0.999], ["Ga", 0.3345, 0.6664, 0.9991], ["Ga", 0.3328, 0.1574, 0.9974], ["Ga", 0.4988, 0.4939, 0.999], ["Ga", 0.6639, 0.8296, 0.0014], ["Ga", 0.5002, 0.9965, 0.9995], ["Ga", 0.6697, 0.3288, 0.0014], ["Ga", 0.8309, 0.6616, 0.0021], ["Ga", 0.8392, 0.1649, 0.0004], ["N", 0.1694, 0.6653, 0.015], ["N", 0.3328, 0.995, 0.0138], ["N", 0.1679, 0.1603, 0.0135], ["N", 0.3342, 0.4984, 0.0128], ["N", 0.4986, 0.8308, 0.0145], ["N", 0.4987, 0.3259, 0.0133], ["N", 0.6622, 0.6611, 0.0148], ["N", 0.8341, 0.9962, 0.0144], ["N", 0.6693, 0.1618, 0.014], ["N", 0.8323, 0.4968, 0.0159], ["N", 0.9991, 0.8283, 0.0146], ["N", 0.0053, 0.3323, 0.0149], ["Ga", 0.1679, 0.6673, 0.0583], ["Ga", 0.3334, 1.0, 0.0575], ["Ga", 0.1674, 0.1659, 0.0574], ["Ga", 0.3335, 0.5, 0.0572], ["Ga", 0.4995, 0.8331, 0.058], ["Ga", 0.4992, 0.332, 0.0574], ["Ga", 0.6655, 0.6656, 0.0582], ["Ga", 0.8337, 0.9997, 0.0581], ["Ga", 0.667, 0.1657, 0.0579], ["Ga", 0.833, 0.4996, 0.059], ["Ga", 0.0003, 0.8331, 0.0582], ["Ga", 0.0012, 0.3329, 0.0583], ["N", 0.0, 0.5, 0.0723], ["N", 0.1667, 0.8333, 0.0723], ["N", 0.0, 0.0, 0.0723], ["N", 0.1667, 0.3333, 0.0723], ["N", 0.3333, 0.6667, 0.0723], ["N", 0.3333, 0.1667, 0.0723], ["N", 0.5, 0.5, 0.0723], ["N", 0.6667, 0.8333, 0.0723], ["N", 0.5, 0.0, 0.0723], ["N", 0.6667, 0.3333, 0.0723], ["N", 0.8333, 0.6667, 0.0723], ["N", 0.8333, 0.1667, 0.0723], ["Ga", 0.0, 0.5, 0.116], ["Ga", 0.1667, 0.8333, 0.116], ["Ga", 0.0, 0.0, 0.116], ["Ga", 0.1667, 0.3333, 0.116], ["Ga", 0.3333, 0.6667, 0.116], ["Ga", 0.3333, 0.1667, 0.116], ["Ga", 0.5, 0.5, 0.116], ["Ga", 0.6667, 0.8333, 0.116], ["Ga", 0.5, 0.0, 0.116], ["Ga", 0.6667, 0.3333, 0.116], ["Ga", 0.8333, 0.6667, 0.116], ["Ga", 0.8333, 0.1667, 0.116], ["N", 0.1667, 0.6667, 0.1303], ["N", 0.3333, 1.0, 0.1303], ["N", 0.1667, 0.1667, 0.1303], ["N", 0.3333, 0.5, 0.1303], ["N", 0.5, 0.8333, 0.1303], ["N", 0.5, 0.3333, 0.1303], ["N", 0.6667, 0.6667, 0.1303], ["N", 0.8333, 1.0, 0.1303], ["N", 0.6667, 0.1667, 0.1303], ["N", 0.8333, 0.5, 0.1303], ["N", 0.0, 0.8333, 0.1303], ["N", 1.0, 0.3333, 0.1303], ["Ga", 0.1667, 0.6667, 0.174], ["Ga", 0.3333, 1.0, 0.174], ["Ga", 0.1667, 0.1667, 0.174], ["Ga", 0.3333, 0.5, 0.174], ["Ga", 0.5, 0.8333, 0.174], ["Ga", 0.5, 0.3333, 0.174], ["Ga", 0.6667, 0.6667, 0.174], ["Ga", 0.8333, 1.0, 0.174], ["Ga", 0.6667, 0.1667, 0.174], ["Ga", 0.8333, 0.5, 0.174], ["Ga", 0.0, 0.8333, 0.174], ["Ga", 1.0, 0.3333, 0.174], ["N", 0.0, 0.5, 0.1883], ["N", 0.1667, 0.8333, 0.1883], ["N", 0.0, 0.0, 0.1883], ["N", 0.1667, 0.3333, 0.1883], ["N", 0.3333, 0.6667, 0.1883], ["N", 0.3333, 0.1667, 0.1883], ["N", 0.5, 0.5, 0.1883], ["N", 0.6667, 0.8333, 0.1883], ["N", 0.5, 0.0, 0.1883], ["N", 0.6667, 0.3333, 0.1883], ["N", 0.8333, 0.6667, 0.1883], ["N", 0.8333, 0.1667, 0.1883], ["Ga", 0.0, 0.5, 0.232], ["Ga", 0.1667, 0.8333, 0.232], ["Ga", 0.0, 0.0, 0.232], ["Ga", 0.1667, 0.3333, 0.232], ["Ga", 0.3333, 0.6667, 0.232], ["Ga", 0.3333, 0.1667, 0.232], ["Ga", 0.5, 0.5, 0.232], ["Ga", 0.6667, 0.8333, 0.232], ["Ga", 0.5, 0.0, 0.232], ["Ga", 0.6667, 0.3333, 0.232], ["Ga", 0.8333, 0.6667, 0.232], ["Ga", 0.8333, 0.1667, 0.232], ["N", 0.1667, 0.6667, 0.2463], ["N", 0.3333, 1.0, 0.2463], ["N", 0.1667, 0.1667, 0.2463], ["N", 0.3333, 0.5, 0.2463], ["N", 0.5, 0.8333, 0.2463], ["N", 0.5, 0.3333, 0.2463], ["N", 0.6667, 0.6667, 0.2463], ["N", 0.8333, 1.0, 0.2463], ["N", 0.6667, 0.1667, 0.2463], ["N", 0.8333, 0.5, 0.2463], ["N", 0.0, 0.8333, 0.2463], ["N", 1.0, 0.3333, 0.2463], ["H", 0.3333, 1.0, 0.269], ["H", 0.1667, 0.1667, 0.269], ["H", 0.3333, 0.5, 0.269], ["H", 0.5, 0.8333, 0.269], ["H", 0.6667, 0.6667, 0.269], ["H", 0.6667, 0.1667, 0.269], ["H", 0.8333, 0.5, 0.269], ["H", 0.0, 0.8333, 0.269], ["H", 1.0, 0.3333, 0.269], ["O", 0.7322, 0.8911, 0.9008], ["O", 0.9941, 0.4844, 0.6665], ["Hf", 0.7643, 0.7642, 0.8698], ["O", 0.1081, 0.4606, 0.7837], ["O", 0.8483, 0.6466, 0.6657], ["Mg", 0.1073, 0.9739, 0.789], ["Hf", 0.8312, 0.9533, 0.8079], ["O", 0.2806, 0.3869, 0.8958], ["O", 0.6738, 0.8467, 0.665], ["O", 0.2635, 0.5497, 0.8345], ["Hf", 0.7446, 0.0727, 0.8819], ["O", 0.8985, 0.1751, 0.7262], ["O", 0.4996, 0.2892, 0.7795], ["O", 0.0958, 0.2884, 0.847], ["Hf", 0.0118, 0.345, 0.6943], ["Mg", 0.2032, 0.3632, 0.8097], ["Hf", 0.8283, 0.4547, 0.8641], ["Hf", 0.3213, 0.363, 0.6957], ["O", 0.8835, 0.1933, 0.9601], ["O", 0.1762, 0.372, 0.6666], ["O", 0.377, 0.7138, 0.6669], ["O", 0.5107, 0.307, 0.9133], ["O", 0.9151, 0.8097, 0.7864], ["O", 0.262, 0.7345, 0.7824], ["O", 0.4379, 0.3052, 0.7236], ["O", 0.9394, 0.9548, 0.8493], ["Hf", 0.5059, 0.1872, 0.6888], ["O", 0.4399, 0.4388, 0.815], ["Mg", 0.7161, 0.1857, 0.8204], ["O", 0.3265, 0.0127, 0.7112], ["O", 0.9332, 0.5633, 0.7961], ["O", 0.6781, 0.5855, 0.7699], ["Mg", 0.3367, 0.8541, 0.6896], ["O", 0.7044, 0.7456, 0.8218], ["Hf", 0.1248, 0.9754, 0.7028], ["O", 0.9837, 0.968, 0.6688], ["O", 0.5181, 0.9489, 0.8981], ["O", 0.6973, 0.3365, 0.9599], ["O", 0.6405, 0.9345, 0.7146], ["O", 0.5142, 0.1045, 0.8306], ["O", 0.4254, 0.54, 0.7254], ["Hf", 0.3923, 0.9177, 0.807], ["O", 0.2191, 0.8083, 0.8367], ["Mg", 0.0173, 0.1536, 0.9373], ["Hf", 0.5179, 0.7282, 0.6985], ["Hf", 0.5007, 0.1157, 0.9253], ["O", 0.3341, 0.6874, 0.9572], ["O", 0.9428, 0.1585, 0.8968], ["O", 0.986, 0.9731, 0.9581], ["O", 0.9344, 0.9548, 0.7276], ["Hf", 0.8693, 0.3381, 0.9355], ["O", 0.3567, 0.7387, 0.7224], ["O", 0.6531, 0.3552, 0.6678], ["Mg", 0.6725, 0.5415, 0.688], ["Hf", 0.466, 0.4498, 0.7656], ["O", 0.0171, 0.0963, 0.7898], ["O", 0.9588, 0.8598, 0.9048], ["O", 0.3445, 0.2056, 0.6678], ["Hf", 0.0939, 0.13, 0.8681], ["O", 0.7026, 0.1821, 0.9145], ["O", 0.0324, 0.7871, 0.7244], ["O", 0.7842, 0.2374, 0.7794], ["O", 0.4998, 0.9937, 0.9583], ["Hf", 0.0814, 0.1786, 0.7473], ["Mg", 0.9222, 0.4208, 0.7649], ["Hf", 0.7836, 0.6087, 0.8086], ["Hf", 0.3981, 0.1182, 0.7528], ["O", 0.5952, 0.182, 0.727], ["O", 0.295, 0.6614, 0.8952], ["O", 0.1864, 0.3047, 0.9585], ["O", 0.8017, 0.6544, 0.9612], ["O", 0.8024, 0.5589, 0.7209], ["O", 0.8702, 0.1663, 0.6686], ["O", 0.7054, 0.6425, 0.9086], ["Hf", 0.4485, 0.2465, 0.8234], ["O", 0.1505, 0.8102, 0.9588], ["O", 0.3046, 0.0431, 0.7963], ["O", 0.3269, 0.01, 0.9001], ["O", 0.6724, 0.4054, 0.8308], ["O", 0.7831, 0.2599, 0.8603], ["O", 0.2545, 0.3205, 0.7702], ["Hf", 0.669, 0.4818, 0.9341], ["O", 0.169, 0.3897, 0.7244], ["O", 0.6588, 0.8297, 0.9601], ["O", 0.0547, 0.4458, 0.913], ["O", 0.6986, 0.7251, 0.7113], ["Hf", 0.1606, 0.6428, 0.9342], ["O", 0.7114, 0.9455, 0.7754], ["Hf", 0.6868, 0.0801, 0.7496], ["O", 0.5549, 0.6493, 0.8664], ["Hf", 0.1704, 0.4587, 0.8757], ["O", 0.001, 0.4866, 0.7236], ["O", 0.0269, 0.5189, 0.8544], ["O", 0.1627, 0.126, 0.9116], ["Hf", 0.2748, 0.5846, 0.752], ["O", 0.4899, 0.0234, 0.6667], ["Hf", 0.4786, 0.6493, 0.828], ["Hf", 0.1434, 0.9348, 0.9251], ["O", 0.9982, 0.5112, 0.9623], ["O", 0.4603, 0.8235, 0.8366], ["O", 0.1827, 0.0559, 0.7489], ["Hf", 0.3314, 0.3083, 0.93], ["O", 0.1481, 0.1725, 0.705], ["O", 0.489, 0.0032, 0.768], ["O", 0.4935, 0.5162, 0.6698], ["O", 0.15, 0.8164, 0.6716], ["Hf", 0.3259, 0.8397, 0.8766], ["Hf", 0.9733, 0.6228, 0.6951], ["Hf", 0.1228, 0.6105, 0.8143], ["O", 0.4273, 0.6123, 0.7798], ["Hf", 0.8358, 0.7384, 0.7416], ["O", 0.8497, 0.6508, 0.8525], ["Hf", 0.8258, 0.9862, 0.6932], ["Hf", 0.8066, 0.816, 0.9361], ["O", 0.2695, 0.1714, 0.8463], ["Mg", 0.5147, 0.8384, 0.936], ["O", 0.8149, 0.4649, 0.9081], ["O", 0.4941, 0.4609, 0.9575], ["O", 0.7518, 0.0341, 0.8373], ["O", 0.1443, 0.7665, 0.9033], ["O", 0.3326, 0.1327, 0.955]]}, "structure_after_r2scan": {"lattice_angstrom": [[9.567, 5.524, 0.0], [-9.567, 5.524, 0.0], [0.0, 0.0, 44.785]], "sites_fractional": [["Ga", 0.9996, 0.5015, 0.625], ["Ga", 0.1631, 0.834, 0.6287], ["Ga", 0.9977, 0.9989, 0.6275], ["Ga", 0.1665, 0.3407, 0.6256], ["Ga", 0.3386, 0.6749, 0.6274], ["Ga", 0.3324, 0.1746, 0.6264], ["Ga", 0.4991, 0.5052, 0.6273], ["Ga", 0.666, 0.8373, 0.6246], ["Ga", 0.5002, 0.0054, 0.6263], ["Ga", 0.6683, 0.342, 0.6268], ["Ga", 0.836, 0.6695, 0.6256], ["Ga", 0.8361, 0.1689, 0.6268], ["N", 0.1685, 0.6708, 0.6133], ["N", 0.3291, 0.0032, 0.6133], ["N", 0.1632, 0.1698, 0.6131], ["N", 0.3351, 0.5067, 0.6122], ["N", 0.5014, 0.8411, 0.6111], ["N", 0.5002, 0.3394, 0.612], ["N", 0.6673, 0.6688, 0.6124], ["N", 0.8354, 0.0034, 0.6119], ["N", 0.6699, 0.1731, 0.6134], ["N", 0.8343, 0.5022, 0.6112], ["N", 0.0017, 0.8364, 0.6122], ["N", 0.9991, 0.3353, 0.6115], ["Ga", 0.1675, 0.6679, 0.5692], ["Ga", 0.3321, 0.9999, 0.5693], ["Ga", 0.1659, 0.1667, 0.569], ["Ga", 0.3341, 0.5014, 0.5687], ["Ga", 0.4999, 0.8344, 0.5682], ["Ga", 0.5002, 0.3344, 0.5687], ["Ga", 0.6666, 0.6664, 0.5687], ["Ga", 0.8341, 0.0008, 0.5685], ["Ga", 0.6674, 0.1677, 0.5692], ["Ga", 0.8331, 0.4999, 0.5682], ["Ga", 0.0008, 0.8339, 0.5688], ["Ga", 0.9997, 0.3333, 0.5683], ["N", 0.0, 0.5, 0.5542], ["N", 0.1667, 0.8333, 0.5542], ["N", 0.0, 0.0, 0.5542], ["N", 0.1667, 0.3333, 0.5542], ["N", 0.3333, 0.6667, 0.5542], ["N", 0.3333, 0.1667, 0.5542], ["N", 0.5, 0.5, 0.5542], ["N", 0.6667, 0.8333, 0.5542], ["N", 0.5, 0.0, 0.5542], ["N", 0.6667, 0.3333, 0.5542], ["N", 0.8333, 0.6667, 0.5542], ["N", 0.8333, 0.1667, 0.5542], ["Ga", 0.0, 0.5, 0.5105], ["Ga", 0.1667, 0.8333, 0.5105], ["Ga", 0.0, 0.0, 0.5105], ["Ga", 0.1667, 0.3333, 0.5105], ["Ga", 0.3333, 0.6667, 0.5105], ["Ga", 0.3333, 0.1667, 0.5105], ["Ga", 0.5, 0.5, 0.5105], ["Ga", 0.6667, 0.8333, 0.5105], ["Ga", 0.5, 0.0, 0.5105], ["Ga", 0.6667, 0.3333, 0.5105], ["Ga", 0.8333, 0.6667, 0.5105], ["Ga", 0.8333, 0.1667, 0.5105], ["N", 0.1667, 0.6667, 0.4962], ["N", 0.3333, 1.0, 0.4962], ["N", 0.1667, 0.1667, 0.4962], ["N", 0.3333, 0.5, 0.4962], ["N", 0.5, 0.8333, 0.4962], ["N", 0.5, 0.3333, 0.4962], ["N", 0.6667, 0.6667, 0.4962], ["N", 0.8333, 1.0, 0.4962], ["N", 0.6667, 0.1667, 0.4962], ["N", 0.8333, 0.5, 0.4962], ["N", 0.0, 0.8333, 0.4962], ["N", 1.0, 0.3333, 0.4962], ["Ga", 0.1667, 0.6667, 0.4525], ["Ga", 0.3333, 1.0, 0.4525], ["Ga", 0.1667, 0.1667, 0.4525], ["Ga", 0.3333, 0.5, 0.4525], ["Ga", 0.5, 0.8333, 0.4525], ["Ga", 0.5, 0.3333, 0.4525], ["Ga", 0.6667, 0.6667, 0.4525], ["Ga", 0.8333, 1.0, 0.4525], ["Ga", 0.6667, 0.1667, 0.4525], ["Ga", 0.8333, 0.5, 0.4525], ["Ga", 0.0, 0.8333, 0.4525], ["Ga", 1.0, 0.3333, 0.4525], ["N", 0.0, 0.5, 0.4382], ["N", 0.1667, 0.8333, 0.4382], ["N", 0.0, 0.0, 0.4382], ["N", 0.1667, 0.3333, 0.4382], ["N", 0.3333, 0.6667, 0.4382], ["N", 0.3333, 0.1667, 0.4382], ["N", 0.5, 0.5, 0.4382], ["N", 0.6667, 0.8333, 0.4382], ["N", 0.5, 0.0, 0.4382], ["N", 0.6667, 0.3333, 0.4382], ["N", 0.8333, 0.6667, 0.4382], ["N", 0.8333, 0.1667, 0.4382], ["Ga", 0.0, 0.5, 0.3945], ["Ga", 0.1667, 0.8333, 0.3945], ["Ga", 0.0, 0.0, 0.3945], ["Ga", 0.1667, 0.3333, 0.3945], ["Ga", 0.3333, 0.6667, 0.3945], ["Ga", 0.3333, 0.1667, 0.3945], ["Ga", 0.5, 0.5, 0.3945], ["Ga", 0.6667, 0.8333, 0.3945], ["Ga", 0.5, 0.0, 0.3945], ["Ga", 0.6667, 0.3333, 0.3945], ["Ga", 0.8333, 0.6667, 0.3945], ["Ga", 0.8333, 0.1667, 0.3945], ["N", 0.1667, 0.6667, 0.3802], ["N", 0.3333, 1.0, 0.3802], ["N", 0.1667, 0.1667, 0.3802], ["N", 0.3333, 0.5, 0.3802], ["N", 0.5, 0.8333, 0.3802], ["N", 0.5, 0.3333, 0.3802], ["N", 0.6667, 0.6667, 0.3802], ["N", 0.8333, 1.0, 0.3802], ["N", 0.6667, 0.1667, 0.3802], ["N", 0.8333, 0.5, 0.3802], ["N", 0.0, 0.8333, 0.3802], ["N", 1.0, 0.3333, 0.3802], ["H", 0.3333, 1.0, 0.3575], ["H", 0.1667, 0.1667, 0.3575], ["H", 0.3333, 0.5, 0.3575], ["H", 0.5, 0.8333, 0.3575], ["H", 0.6667, 0.6667, 0.3575], ["H", 0.6667, 0.1667, 0.3575], ["H", 0.8333, 0.5, 0.3575], ["H", 0.0, 0.8333, 0.3575], ["H", 1.0, 0.3333, 0.3575], ["Ga", 0.0006, 0.4991, 0.0029], ["Ga", 0.1649, 0.8278, 0.9998], ["Ga", 0.9986, 0.9931, 0.0002], ["Ga", 0.1685, 0.3286, 0.9989], ["Ga", 0.3338, 0.6664, 0.9985], ["Ga", 0.3323, 0.1575, 0.9972], ["Ga", 0.4979, 0.4938, 0.9987], ["Ga", 0.6634, 0.8297, 0.0014], ["Ga", 0.4994, 0.9964, 0.9993], ["Ga", 0.6693, 0.3294, 0.0012], ["Ga", 0.8301, 0.6615, 0.0017], ["Ga", 0.8383, 0.1652, 0.0005], ["N", 0.1692, 0.6653, 0.0148], ["N", 0.3322, 0.995, 0.0137], ["N", 0.1674, 0.1602, 0.0134], ["N", 0.3338, 0.4986, 0.0127], ["N", 0.4977, 0.8307, 0.0144], ["N", 0.4982, 0.3261, 0.0132], ["N", 0.6616, 0.6609, 0.0147], ["N", 0.8338, 0.9965, 0.0144], ["N", 0.6686, 0.162, 0.014], ["N", 0.8324, 0.4973, 0.0157], ["N", 0.9986, 0.828, 0.0145], ["N", 0.0049, 0.3326, 0.0149], ["Ga", 0.1679, 0.6673, 0.0581], ["Ga", 0.3333, 0.9999, 0.0574], ["Ga", 0.1673, 0.1659, 0.0573], ["Ga", 0.3334, 0.5002, 0.0571], ["Ga", 0.4991, 0.833, 0.0578], ["Ga", 0.4991, 0.332, 0.0573], ["Ga", 0.6653, 0.6655, 0.058], ["Ga", 0.8337, 0.9998, 0.058], ["Ga", 0.6668, 0.1657, 0.0578], ["Ga", 0.833, 0.4998, 0.0587], ["Ga", 0.0002, 0.8329, 0.058], ["Ga", 0.0012, 0.3331, 0.0581], ["N", 0.0, 0.5, 0.0723], ["N", 0.1667, 0.8333, 0.0723], ["N", 0.0, 0.0, 0.0723], ["N", 0.1667, 0.3333, 0.0723], ["N", 0.3333, 0.6667, 0.0723], ["N", 0.3333, 0.1667, 0.0723], ["N", 0.5, 0.5, 0.0723], ["N", 0.6667, 0.8333, 0.0723], ["N", 0.5, 0.0, 0.0723], ["N", 0.6667, 0.3333, 0.0723], ["N", 0.8333, 0.6667, 0.0723], ["N", 0.8333, 0.1667, 0.0723], ["Ga", 0.0, 0.5, 0.116], ["Ga", 0.1667, 0.8333, 0.116], ["Ga", 0.0, 0.0, 0.116], ["Ga", 0.1667, 0.3333, 0.116], ["Ga", 0.3333, 0.6667, 0.116], ["Ga", 0.3333, 0.1667, 0.116], ["Ga", 0.5, 0.5, 0.116], ["Ga", 0.6667, 0.8333, 0.116], ["Ga", 0.5, 0.0, 0.116], ["Ga", 0.6667, 0.3333, 0.116], ["Ga", 0.8333, 0.6667, 0.116], ["Ga", 0.8333, 0.1667, 0.116], ["N", 0.1667, 0.6667, 0.1303], ["N", 0.3333, 1.0, 0.1303], ["N", 0.1667, 0.1667, 0.1303], ["N", 0.3333, 0.5, 0.1303], ["N", 0.5, 0.8333, 0.1303], ["N", 0.5, 0.3333, 0.1303], ["N", 0.6667, 0.6667, 0.1303], ["N", 0.8333, 1.0, 0.1303], ["N", 0.6667, 0.1667, 0.1303], ["N", 0.8333, 0.5, 0.1303], ["N", 0.0, 0.8333, 0.1303], ["N", 1.0, 0.3333, 0.1303], ["Ga", 0.1667, 0.6667, 0.174], ["Ga", 0.3333, 1.0, 0.174], ["Ga", 0.1667, 0.1667, 0.174], ["Ga", 0.3333, 0.5, 0.174], ["Ga", 0.5, 0.8333, 0.174], ["Ga", 0.5, 0.3333, 0.174], ["Ga", 0.6667, 0.6667, 0.174], ["Ga", 0.8333, 1.0, 0.174], ["Ga", 0.6667, 0.1667, 0.174], ["Ga", 0.8333, 0.5, 0.174], ["Ga", 0.0, 0.8333, 0.174], ["Ga", 1.0, 0.3333, 0.174], ["N", 0.0, 0.5, 0.1883], ["N", 0.1667, 0.8333, 0.1883], ["N", 0.0, 0.0, 0.1883], ["N", 0.1667, 0.3333, 0.1883], ["N", 0.3333, 0.6667, 0.1883], ["N", 0.3333, 0.1667, 0.1883], ["N", 0.5, 0.5, 0.1883], ["N", 0.6667, 0.8333, 0.1883], ["N", 0.5, 0.0, 0.1883], ["N", 0.6667, 0.3333, 0.1883], ["N", 0.8333, 0.6667, 0.1883], ["N", 0.8333, 0.1667, 0.1883], ["Ga", 0.0, 0.5, 0.232], ["Ga", 0.1667, 0.8333, 0.232], ["Ga", 0.0, 0.0, 0.232], ["Ga", 0.1667, 0.3333, 0.232], ["Ga", 0.3333, 0.6667, 0.232], ["Ga", 0.3333, 0.1667, 0.232], ["Ga", 0.5, 0.5, 0.232], ["Ga", 0.6667, 0.8333, 0.232], ["Ga", 0.5, 0.0, 0.232], ["Ga", 0.6667, 0.3333, 0.232], ["Ga", 0.8333, 0.6667, 0.232], ["Ga", 0.8333, 0.1667, 0.232], ["N", 0.1667, 0.6667, 0.2463], ["N", 0.3333, 1.0, 0.2463], ["N", 0.1667, 0.1667, 0.2463], ["N", 0.3333, 0.5, 0.2463], ["N", 0.5, 0.8333, 0.2463], ["N", 0.5, 0.3333, 0.2463], ["N", 0.6667, 0.6667, 0.2463], ["N", 0.8333, 1.0, 0.2463], ["N", 0.6667, 0.1667, 0.2463], ["N", 0.8333, 0.5, 0.2463], ["N", 0.0, 0.8333, 0.2463], ["N", 1.0, 0.3333, 0.2463], ["H", 0.3333, 1.0, 0.269], ["H", 0.1667, 0.1667, 0.269], ["H", 0.3333, 0.5, 0.269], ["H", 0.5, 0.8333, 0.269], ["H", 0.6667, 0.6667, 0.269], ["H", 0.6667, 0.1667, 0.269], ["H", 0.8333, 0.5, 0.269], ["H", 0.0, 0.8333, 0.269], ["H", 1.0, 0.3333, 0.269], ["O", 0.7214, 0.8865, 0.9015], ["O", 0.9902, 0.4869, 0.6664], ["Hf", 0.7514, 0.7625, 0.8693], ["O", 0.086, 0.4592, 0.783], ["O", 0.8443, 0.6488, 0.6658], ["Mg", 0.1004, 0.9861, 0.7902], ["Hf", 0.8239, 0.9538, 0.8074], ["O", 0.2705, 0.3815, 0.8952], ["O", 0.6688, 0.8492, 0.6651], ["O", 0.2527, 0.5371, 0.8326], ["Hf", 0.7368, 0.0698, 0.8822], ["O", 0.8926, 0.1776, 0.7263], ["O", 0.4878, 0.287, 0.7793], ["O", 0.0712, 0.2818, 0.8486], ["Hf", 0.0068, 0.3474, 0.6943], ["Mg", 0.1393, 0.3332, 0.8077], ["Hf", 0.8247, 0.453, 0.8641], ["Hf", 0.318, 0.367, 0.6953], ["O", 0.8805, 0.1932, 0.9602], ["O", 0.1721, 0.3741, 0.6664], ["O", 0.3734, 0.7169, 0.6672], ["O", 0.506, 0.306, 0.913], ["O", 0.9069, 0.8297, 0.7855], ["O", 0.2495, 0.7307, 0.7822], ["O", 0.431, 0.3077, 0.7238], ["O", 0.9327, 0.9562, 0.8492], ["Hf", 0.5011, 0.1907, 0.6891], ["O", 0.4986, 0.4705, 0.8139], ["Mg", 0.7045, 0.1872, 0.8217], ["O", 0.3193, 0.016, 0.7112], ["O", 0.9097, 0.5628, 0.7974], ["O", 0.6738, 0.5892, 0.7679], ["Mg", 0.332, 0.8567, 0.69], ["O", 0.6947, 0.748, 0.8217], ["Hf", 0.1182, 0.9784, 0.7028], ["O", 0.9794, 0.9707, 0.6687], ["O", 0.5117, 0.9482, 0.8977], ["O", 0.6967, 0.3384, 0.9599], ["O", 0.6335, 0.9389, 0.7145], ["O", 0.4994, 0.0976, 0.8317], ["O", 0.422, 0.5427, 0.7252], ["Hf", 0.3782, 0.9132, 0.8065], ["O", 0.206, 0.8053, 0.8363], ["Mg", 0.0139, 0.1517, 0.9379], ["Hf", 0.5138, 0.7326, 0.6992], ["Hf", 0.4946, 0.1137, 0.9251], ["O", 0.3312, 0.6853, 0.9567], ["O", 0.9337, 0.1508, 0.8983], ["O", 0.9832, 0.9707, 0.9582], ["O", 0.9321, 0.9622, 0.7276], ["Hf", 0.8663, 0.3365, 0.935], ["O", 0.3479, 0.7366, 0.723], ["O", 0.6495, 0.3563, 0.6679], ["Mg", 0.6707, 0.5485, 0.6888], ["Hf", 0.4625, 0.4536, 0.7647], ["O", 0.0132, 0.1168, 0.7909], ["O", 0.9539, 0.8603, 0.9045], ["O", 0.3407, 0.2091, 0.6676], ["Hf", 0.0839, 0.1296, 0.8688], ["O", 0.6964, 0.1803, 0.915], ["O", 0.0285, 0.7913, 0.7245], ["O", 0.7724, 0.2388, 0.7801], ["O", 0.4967, 0.9929, 0.9582], ["Hf", 0.0782, 0.1859, 0.7467], ["Mg", 0.9014, 0.4254, 0.7642], ["Hf", 0.731, 0.5781, 0.8105], ["Hf", 0.3892, 0.1172, 0.7527], ["O", 0.5874, 0.1841, 0.7275], ["O", 0.2891, 0.6619, 0.8944], ["O", 0.1837, 0.3041, 0.9585], ["O", 0.7984, 0.6533, 0.9609], ["O", 0.7998, 0.5627, 0.7213], ["O", 0.8667, 0.1682, 0.6684], ["O", 0.6988, 0.6413, 0.9086], ["Hf", 0.4399, 0.2409, 0.8231], ["O", 0.1493, 0.8095, 0.9586], ["O", 0.2955, 0.0416, 0.7964], ["O", 0.3205, 0.009, 0.8996], ["O", 0.6646, 0.3821, 0.8314], ["O", 0.7811, 0.2583, 0.8617], ["O", 0.2503, 0.3346, 0.7722], ["Hf", 0.6656, 0.4812, 0.9337], ["O", 0.1641, 0.3914, 0.7245], ["O", 0.6564, 0.8299, 0.9604], ["O", 0.0495, 0.4452, 0.912], ["O", 0.6981, 0.7345, 0.7115], ["Hf", 0.1578, 0.6414, 0.9334], ["O", 0.7034, 0.9481, 0.7755], ["Hf", 0.6796, 0.083, 0.75], ["O", 0.5425, 0.6496, 0.8663], ["Hf", 0.1667, 0.4596, 0.8747], ["O", 0.9936, 0.4867, 0.7234], ["O", 0.0222, 0.5201, 0.8539], ["O", 0.1594, 0.1244, 0.9117], ["Hf", 0.2664, 0.5835, 0.7529], ["O", 0.4853, 0.0274, 0.6668], ["Hf", 0.4675, 0.6497, 0.8274], ["Hf", 0.1373, 0.9315, 0.9249], ["O", 0.9977, 0.5092, 0.9619], ["O", 0.4458, 0.8204, 0.8365], ["O", 0.1771, 0.0637, 0.7498], ["Hf", 0.3271, 0.3074, 0.9294], ["O", 0.1449, 0.1769, 0.7048], ["O", 0.4802, 0.0024, 0.7681], ["O", 0.4915, 0.5184, 0.6696], ["O", 0.1463, 0.8197, 0.6715], ["Hf", 0.3195, 0.84, 0.8758], ["Hf", 0.9689, 0.6255, 0.6954], ["Hf", 0.1013, 0.6095, 0.8133], ["O", 0.4233, 0.6151, 0.78], ["Hf", 0.8351, 0.7463, 0.7426], ["O", 0.8198, 0.6351, 0.8526], ["Hf", 0.8195, 0.9873, 0.6936], ["Hf", 0.8017, 0.8144, 0.9357], ["O", 0.2596, 0.1827, 0.8442], ["Mg", 0.5138, 0.8382, 0.9353], ["O", 0.8108, 0.4634, 0.9081], ["O", 0.4902, 0.4599, 0.9573], ["O", 0.7385, 0.0294, 0.8378], ["O", 0.1376, 0.7646, 0.9029], ["O", 0.331, 0.1332, 0.955]]}, "definitions": "The barrier for holes is the channel's valence edge less the insulator's, and that for electrons is the insulator's conduction edge less the channel's. By our own rule, the glass's valence edge passes over one filled level for every 20 anions, which in oxides usually puts it 0.2 to 0.7 eV under the highest, and with nitrogen can put it further. Its conduction edge passes over up to as many empty levels that are spread over fewer than ten atoms.", "notes_on_the_results": {"known_limit": "Against 12 measured cases on GaN and SiC, ten of this method's conduction edges were within about 0.8 eV, as often high as low. MgO's was about 3 eV too low, and that of an oxide of Al and Ti 1.5 eV too high. So a change in the barrier for electrons between insulators was no better than predicting none. "}, "run_times": ["r²SCAN and HSE06 on the channel's crystal (4 atoms): 11 s on 16 vCPUs (Intel Xeon).", "melt, quench and vibrations of the glass with PET-MAD, 6 runs (98 atoms): 1,162 to 2,651 s each on 4 vCPUs (AMD EPYC, Intel Xeon).", "r²SCAN relaxation of the glass in the DFT code, 6 runs (98 atoms): 187 to 298 s each on 16 vCPUs (AMD EPYC).", "levels of the glass in the DFT code, once with HSE06 and twice with dielectric-dependent PBE0, 6 runs (98 atoms): 358 to 426 s each on 16 vCPUs (AMD EPYC).", "melt and quench of the insulator on the channel with PET-MAD, 10 runs (289 atoms): 646 to 2,012 s each on 16 vCPUs (AMD EPYC, Intel Xeon).", "r²SCAN relaxation of the stack in the DFT code, 10 runs (379 atoms): 439 to 943 s each on 16 vCPUs (AMD EPYC, Intel Xeon)."]}